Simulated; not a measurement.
{"formula": "NbVW4Mo2", "space_group": "P-4m2", "property": "Bader charges", "method": {"name": "r²SCAN, with Bader's analysis of the density", "program": "our DFT code", "known_error": "In our tests on over 100 crystals, our DFT code's and VASP's mean charges of an element differed by 0.01 e in the median, and by about 0.3 e at most, in perchlorates, where our DFT code's match a calculation with all the electrons."}, "notes": ["Sites are numbered by element in the order of the structure's list, and are given only where an element's atoms differ by 0.05 e or more.", "A Bader charge is not an oxidation state: in a salt it's usually smaller, and in an alloy it also counts how the atoms share the space.", "Our own script averages the atoms' charges, and gives any maximum of the density on a bond between two like atoms of a non-metal or metalloid to those atoms.", "Electrons between the atoms, as in an electride, count as an atom's unless the density has a maximum there.", "The values leave out spin–orbit coupling."], "structure": {"cell": {"a": 4.461, "c": 6.322}, "sites": [["Nb", "1a", 0, 0, 0], ["V", "1c", 0.5, 0.5, 0.5], ["W", "1b", 0.5, 0.5, 0], ["W", "1d", 0, 0, 0.5], ["W", "2g", 0, 0.5, 0.2547], ["Mo", "2g", 0, 0.5, 0.7458]], "relaxed_in": "r²SCAN", "starting_structure": "a calculated one from the Open Quantum Materials Database"}, "values": {"mean_charges_e": {"Nb": 0.79, "V": 0.84, "W": -0.36, "Mo": -0.09}, "charges_of_unlike_sites_e": {"W1": -0.28, "W2": -0.26, "W3": -0.46}, "mean_basin_volumes_Å3": {"Nb": 13.4, "V": 10.5, "W": 17.5, "Mo": 15.9}}, "ground_state": {"method": "r²SCAN", "program": "our DFT code", "energy_above_hull_meV_per_atom": 19, "magnetic_order": "none"}, "run_times": {"this_property": ["Our DFT code, r²SCAN single point with Bader charges (8 atoms, 720 k-points): 52 s on 4 vCPUs (AMD EPYC)."]}}